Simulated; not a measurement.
{"formula": "Rb2AuBi", "space_group": "Cmcm", "property": "band gap under pressure", "method": {"name": "r²SCAN+rVV10, from cells of slightly less and more volume with the shape and atoms relaxed, at 0 K", "program": "dft", "known_error": "In our tests of r²SCAN on nine mostly stiff crystals without moments, the gap's dE/d ln V was on average 1.0 eV from the measured one and its dE/dP 7 meV per GPa, though a soft crystal's error per GPa can be many times that."}, "notes": ["The slopes leave out spin–orbit coupling, which can change them."], "caution": "The crystal's structure or ground state is in some doubt; see the notes after the results.", "values": {"gap_slope_with_pressure_meV_per_GPa": 214, "gap_slope_with_log_volume_eV": -3.34, "least_direct_gap_slope_with_log_volume_eV": -3.34, "hydrostatic_bulk_modulus_GPa": 15.6}, "structure": {"cell": {"a": 11.088, "b": 7.94, "c": 6.935}, "sites": [["Rb", "8g", 0.1674, 0.3164, 0.25], ["Au", "4a", 0, 0, 0], ["Bi", "4c", 0, 0.7327, 0.25]], "relaxed_in": "r²SCAN+rVV10", "starting_structure": "a calculated one, made by putting other elements into a structure from the Materials Project or the Crystallography Open Database and relaxing it with the learned potential PET-OMat"}, "ground_state": {"method": "r²SCAN+rVV10", "program": "dft", "energy_above_hull_meV_per_atom": 0, "band_gap_eV": 1.26, "band_gap_with_spin_orbit_eV": 1.25, "magnetic_order": "none"}, "notes_on_the_results": {"notes": ["With 2% less and more volume (steps of 0.02 in ln V), and the shape and atoms relaxed, the pressure changes by +0.33 and −0.30 GPa, which is a bulk modulus of 15.6 GPa. Each 1% of volume changes a by 0.38%, b by 0.03% and c by 0.60%.", "The r²SCAN+rVV10 gap changes by +67 meV when squeezed and by −66 meV when stretched, so dE/d ln V is −3.34 eV and dE/dP is 214.2 meV per GPa.", "The gap stays direct, so the least direct gap has nearly the same slope.", "The remaining notes are on the crystal's structure and ground state.", "Spin–orbit coupling narrows the gap in r²SCAN+rVV10 little, if at all. In our tests on such compounds of Pb, Bi or Po, that gap was typically 20 to 30% narrower than HSE06's, which may itself be too wide."]}, "run_times": {"this_property": ["r²SCAN+rVV10 relaxation in a fixed cell, 6 runs (8 atoms, 144 k-points): from 8 s (1 step) to 17 s (4 steps) on 16 vCPUs (Intel Xeon), summing to 72 s.", "r²SCAN+rVV10 single point with band energies, 3 runs (8 atoms, 36 k-points): from 21 s (bands at 39 k-points) to 22 s (bands at 36 k-points) on 4 vCPUs (Intel Xeon), summing to 65 s.", "Together these used 24 vCPU-minutes."]}}